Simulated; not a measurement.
{"formula": "Tl3VS4", "space_group": "I-43m", "property": "an insulator's gap by self-consistent GW, the same whatever the starting functional", "method": {"name": "QSGW, starting from the crystal as relaxed in r²SCAN+rVV10", "program": "VASP 6.6.1; our DFT code", "as_run": ["QSGW, by VASP on top of our DFT code's G₀W₀, on the structure that r²SCAN+rVV10 relaxed in our DFT code, without spin–orbit coupling or phonons. Starting from HSE06, the levels and orbitals are iterated in both G and the screening."], "by_quantity": ["band gap, least direct gap: QSGW"], "in_general": "Quasiparticle self-consistent GW iterates the levels and orbitals until they reproduce themselves, so it doesn't depend on the starting functional. Its screening lacks the attraction between electrons and holes and is too weak, so its gaps were 0.55 eV wider than measured ones on average over 154 crystals (Großmann and colleagues, 2025). Spin–orbit coupling and phonons, which both narrow gaps, are left out. Our DFT code calculates the first step and VASP the further cycles. Our own scripts extrapolate the first step in plane waves and k-points, add the cycles' change, corrected for their coarse mesh, and interpolate onto denser bands."}, "notes": ["QSGW, by VASP on top of our DFT code's G₀W₀, on the structure that r²SCAN+rVV10 relaxed in our DFT code, without spin–orbit coupling or phonons. Starting from HSE06, the levels and orbitals are iterated in both G and the screening."], "values": {"band_gap_by_QSGW_in_eV": 2.81, "least_direct_gap_by_QSGW_in_eV": 2.81}, "structure": {"cell": {"a": 7.503}, "sites": [["Tl", "6b", 0, 0.5, 0.5], ["V", "2a", 0, 0, 0], ["S", "8c", 0.1657, 0.1657, 0.1657]], "relaxed_in": "r²SCAN+rVV10", "starting_structure": "a measured one from the Crystallography Open Database"}, "notes_on_the_results": {"notes": ["Band gap by QSGW: 2.81 eV, direct, at N. Other k-points, in another valley or along a flat band, lie so near an edge in energy that whether the gap is direct is too close to tell. Taken at face value, the valence band is 0.03 eV lower at a point near k = (0.86, 0, 0) than at N. Here k is in the reciprocal axes of the conventional cell.", "Between the two edge states HSE06 gives a gap of 2.73 eV, one step of GW from it gives 2.98 and QSGW gives 2.81.", "Spin–orbit coupling narrows r²SCAN's gap by 0.02 eV, which isn't included."], "on_the_method": {"caveats": ["The numerical error is about ±0.24 eV, its largest part from the wide broadening with which the cycles were run."], "uncertainty_of_the_calculation": {"band gap": "0.24 eV"}}}, "run_times": {"this_calculation": ["Our DFT code, G₀W₀@HSE06 quasiparticle energies with their ground state, 2 runs (8 atoms, 518 bands, 100 eV screening cutoff): 44 s (16 k-points) and 71 s (32 k-points) on 4 vCPUs (AMD EPYC).", "Our DFT code, G₀W₀@r²SCAN quasiparticle energies with their ground state, 4 runs (8 atoms, 2 k-points): from 6 s (518 bands, 100 eV screening cutoff) to 40 s (2,060 bands, 260 eV screening cutoff) on 4 vCPUs (AMD EPYC), summing to 74 s.", "Our DFT code, r²SCAN+rVV10 single point with band energies (8 atoms, 4×4×4 k-mesh, bands at 3 k-points): 4 s on 4 vCPUs (AMD EPYC).", "Our DFT code, r²SCAN single point, 2 runs (8 atoms): 3 s (4×4×4 k-mesh) and 6 s (6×6×6 k-mesh) on 4 vCPUs (AMD EPYC).", "Our DFT code, r²SCAN single point with band energies, 2 runs (8 atoms, 4×4×4 k-mesh): 5 s (bands at 16 k-points) and 6 s (bands at 32 k-points) on 4 vCPUs (AMD EPYC).", "Our DFT code, r²SCAN+SOC single point with band energies (8 atoms, 4×4×4 k-mesh, with a search for the band edges over many further k-points): 6 s on 16 vCPUs (AMD EPYC)."]}}